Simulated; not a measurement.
{"material": "Sc₅Sn₃ on AlN(0001)", "family": "contacts to nitride semiconductors", "design": {"semiconductor": "AlN", "face": "(0001)", "contact": "Sc5Sn3"}, "name": "Sc₅Sn₃ on AlN(0001)", "semiconductor": "AlN", "semiconductor_face": "(0001)", "contact": "Sc5Sn3", "contact_structure": "relaxed from COD 8104090", "contact_space_group": "P6_3/mcm", "spin": "none, so any magnetic order is left out", "terminating_element": null, "segregated_element": null, "method": "Periodic cells of alternating semiconductor and contact, each with two interfaces and its own orientation of the contact, which takes the strain. The learned potential PET-MAD chose each cell's endings and arrangement. Our DFT code then relaxed all but the semiconductor's middle in r²SCAN (PAW, 480 eV). A barrier joins r²SCAN's Fermi level to the bulk's HSE06 band edges through the electrostatic potential in that middle, with spin–orbit coupling in the valence edge. It is the named face's, and the interface energy is the mean of that face's and the opposite one's. The interface energy is against the bulk semiconductor and the strained contact, whose strain energy is the learned potential's, at the chemical potentials given, which are in the middle of any range that is left free, and against the pure element for any added atoms. That with no reservoir has each cell at the potentials that favour it least, of those that the two crystals allow. A relaxation has settled once its forces are under 0.12 eV/Å and the next step promises under 0.03 eV, or once they are under 0.35 eV/Å and two steps have gained under 0.03 eV.", "check_against_measurements": {"summary": "This method failed its comparison with measurements on such contacts. Against published electron barriers of 13 contacts on GaN and AlN, it was 1.16 eV off (root mean square), though studies of n-type and p-type layers differ by more than that among themselves. Within one study, the difference between two contacts was 1.00 eV off, which is worse than the 0.42 eV of predicting none. AlGaN₂, BN, most compounds and interface energies are unchecked. That comparison came before the search was made to favour stoichiometric faces, and a rerun of most of its cases was still worse than predicting none. The calculated gaps of GaN and AlN are 3.15 and 5.61 eV, against a measured 3.43 (Liu et al., MRS Proceedings) and 6.02 (Physical Review B 82, 075208, 2010). So these values are this method's, and aren't known to be a real contact's.", "properties": {}}, "notes": ["with one cell, the barrier is that of the arrangement found, and another search could give a different one", "on this polar face the barrier is rough, as the potential's slope in the semiconductor's middle is followed in a straight line to the face", "every interface is clean and at 0 K; the search lets the outer 3 to 4 Å of each crystal mix, which for a reactive metal can take up most or all of the contact, as that may be only 11 Å thick", "the search is short and can miss the lowest arrangement, and the barriers have no image lowering or band bending", "the k-mesh is shifted to leave out the zone's centre, so states at a band's very edge aren't sampled; a negative barrier means that the Fermi level lies in the band, and its size is rough", "VASP supplied the band edges' small steps from the k-mesh to the true extrema, and the spin–orbit shift", "in choosing the cells, any more or less N than a stoichiometric face has was priced at whichever end of the semiconductor's range of chemical potentials favours it least", "the search could add or remove outer atoms, so the element that meets the contact needn't be the one that usually ends this face"], "electron_barrier_eV": 2.29, "hole_barrier_eV": 3.31, "hse06_band_gap_eV": 5.61, "interface_energy_J_per_m2": 1.32, "interface_energy_with_no_reservoir_J_per_m2": 1.64, "values_are": "means over the cells", "cells_without_a_result": 0, "barrier_standard_error_eV": 0.27, "barrier_standard_error_is": "from the 0.27 eV by which such a contact's cells usually scatter", "chemical_potentials_against_the_elements_eV": {"Al": -1.63, "N": -1.63, "Sc": -0.66, "Sn": -1.1}, "cells": [{"contact_face": "(0001)", "contact_strains_percent": [-2.4, -2.4], "area_angstrom2": 58.5, "formula": "Al62N63Sc26Sn15", "electron_barrier_eV": 2.29, "hole_barrier_eV": 3.31, "interface_energy_J_per_m2": 1.32, "rough_electron_barrier_at_the_opposite_face_eV": 1.94, "k_mesh": [4, 4, 1], "largest_force_eV_per_angstrom": 0.107, "relaxation_settled": true, "thickest_mixed_layer_angstrom": 0.0, "contact_atoms": 41, "contact_atoms_over_3.6_angstrom_from_the_semiconductors": 28, "structure_from_the_learned_potential": {"lattice_angstrom": [[-1.553, 8.069, 0.0], [-6.212, -5.38, 0.0], [-2.855, -2.24, 38.984]], "species": ["Sc", "Sc", "Sc", "Sn", "Sn", "Sn", "Sc", "Sc", "Sc", "Sc", "N", "N", "N", "N", "N", "N", "N", "Al", "Al", "Al", "Al", "Al", "Al", "Al", "N", "N", "N", "N", "N", "N", "N", "Al", "Al", "Al", "Al", "Al", "Al", "Al", "N", "N", "N", "N", "N", "N", "N", "Al", "Al", "Al", "Al", "Al", "Al", "Al", "N", "N", "N", "N", "N", "N", "N", "Al", "Al", "Al", "Al", "Al", "Al", "Al", "N", "N", "N", "N", "N", "N", "N", "Al", "Al", "Al", "Al", "Al", "Al", "Al", "N", "N", "N", "N", "N", "N", "N", "Al", "Al", "Al", "Al", "Al", "Al", "Al", "N", "N", "N", "N", "N", "N", "N", "Al", "Al", "Al", "Al", "Al", "Al", "Al", "N", "N", "N", "N", "N", "N", "N", "Al", "Al", "Al", "Al", "Al", "Al", "Al", "N", "N", "N", "N", "N", "N", "N", "Al", "Al", "Al", "Al", "Al", "Al", "Sc", "Sn", "Sn", "Sn", "Sc", "Sc", "Sc", "Sc", "Sc", "Sc", "Sn", "Sn", "Sc", "Sn", "Sc", "Sc", "Sc", "Sn", "Sn", "Sn", "Sc", "Sc", "Sc", "Sc", "Sc", "Sc", "Sn", "Sn", "Sc", "Sn", "Sc"], "cartesian_positions_angstrom": [[-1.838, 6.694, -15.047], [-4.949, -2.258, -15.005], [-3.222, 2.477, -14.463], [-5.524, 0.586, -13.689], [-0.683, 1.205, -13.65], [-3.891, 5.124, -13.625], [-3.043, -0.281, -12.501], [-5.827, 3.465, -12.028], [-6.342, -1.916, -11.779], [-1.688, 6.285, -11.704], [-4.736, -2.729, -10.452], [-7.697, 2.58, -10.342], [-3.114, 0.006, -10.371], [-6.307, -0.079, -10.353], [-4.712, 2.766, -10.324], [-1.478, 2.716, -10.276], [-3.035, 5.464, -10.224], [-3.107, 1.847, -9.81], [-4.658, -0.893, -9.717], [-4.616, 4.561, -9.7], [-6.222, -3.693, -9.646], [-6.141, 1.738, -9.62], [-1.591, -0.84, -9.595], [-1.603, 4.442, -9.529], [-3.111, 1.801, -7.866], [-4.664, -0.904, -7.837], [-4.661, 4.51, -7.814], [-6.201, -3.618, -7.784], [-6.196, 1.767, -7.767], [-1.558, -0.865, -7.749], [-1.561, 4.474, -7.698], [-4.642, 2.702, -7.194], [-3.125, 0.028, -7.181], [-4.66, -2.691, -7.175], [-1.562, 2.658, -7.167], [-3.12, 5.396, -7.143], [-6.204, -0.017, -7.14], [-7.748, 2.675, -7.137], [-4.661, -2.688, -5.294], [-6.205, -0.005, -5.271], [-3.116, 0.006, -5.297], [-4.654, 2.694, -5.304], [0.006, -0.005, -5.27], [-1.556, 2.675, -5.286], [-3.113, 5.384, -5.272], [-6.211, -3.588, -4.668], [-1.556, 4.477, -4.674], [-4.656, -0.899, -4.665], [-6.203, 1.792, -4.668], [-1.558, -0.892, -4.669], [-3.11, 1.794, -4.669], [-4.662, 4.482, -4.67], [-6.212, -3.586, -2.781], [-1.553, 4.483, -2.781], [-4.659, -0.897, -2.781], [-6.212, 1.793, -2.781], [-1.553, -0.897, -2.781], [-3.106, 1.793, -2.781], [-4.659, 4.483, -2.781], [-4.659, -2.69, -2.193], [-6.212, 0.0, -2.193], [-3.106, 0.0, -2.193], [-4.659, 2.69, -2.193], [0.0, 0.0, -2.193], [-1.553, 2.69, -2.193], [-3.106, 5.38, -2.193], [-4.659, -2.69, -0.294], [-6.212, 0.0, -0.294], [-3.106, 0.0, -0.294], [-4.659, 2.69, -0.294], [0.0, 0.0, -0.294], [-1.553, 2.69, -0.294], [-3.106, 5.38, -0.294], [-6.212, -3.586, 0.294], [-1.553, 4.483, 0.294], [-4.659, -0.897, 0.294], [-6.212, 1.793, 0.294], [-1.553, -0.897, 0.294], [-3.106, 1.793, 0.294], [-4.659, 4.483, 0.294], [-6.212, -3.586, 2.193], [-1.553, 4.483, 2.193], [-4.659, -0.897, 2.193], [-6.212, 1.793, 2.193], [-1.553, -0.897, 2.193], [-3.106, 1.793, 2.193], [-4.659, 4.483, 2.193], [-4.659, -2.69, 2.781], [-6.212, 0.0, 2.781], [-3.106, 0.0, 2.781], [-4.659, 2.69, 2.781], [0.0, 0.0, 2.781], [-1.553, 2.69, 2.781], [-3.106, 5.38, 2.781], [-4.654, -2.692, 4.689], [-6.212, 0.0, 4.69], [-3.107, 0.002, 4.697], [-4.659, 2.695, 4.688], [-0.001, -0.002, 4.697], [-1.551, 2.69, 4.696], [-3.11, 5.377, 4.688], [-6.204, -3.584, 5.257], [-1.556, 4.488, 5.257], [-4.662, -0.901, 5.256], [-6.206, 1.794, 5.257], [-1.556, -0.904, 5.257], [-3.112, 1.8, 5.257], [-4.659, 4.483, 5.274], [-1.555, 4.489, 7.172], [-6.206, 1.794, 7.172], [-4.661, -0.9, 7.171], [-1.56, -0.911, 7.179], [-3.114, 1.808, 7.18], [-6.196, -3.584, 7.179], [-4.658, 4.483, 7.202], [-1.553, 8.061, 7.691], [-3.113, 0.007, 7.691], [-1.544, 2.696, 7.695], [-6.212, 0.001, 7.724], [-4.645, -2.68, 7.77], [-4.672, 2.698, 7.773], [-3.104, 5.365, 7.772], [-0.025, -0.003, 9.62], [-3.097, 0.026, 9.622], [-1.537, 2.672, 9.627], [-6.213, 0.001, 9.642], [-4.699, -2.629, 9.709], [-4.69, 2.625, 9.716], [-3.035, 5.386, 9.714], [-6.207, -3.602, 10.144], [-3.093, 1.807, 10.146], [-1.571, -0.889, 10.142], [-4.652, -0.833, 10.259], [-6.274, 1.77, 10.265], [-1.504, 4.445, 10.272], [-4.662, 4.486, 10.721], [-6.837, 3.254, 12.777], [-3.124, -1.086, 12.779], [-2.52, 3.244, 12.79], [-1.83, 6.003, 13.147], [-4.787, 1.277, 13.148], [-5.857, -1.867, 13.156], [-1.572, 0.9, 14.285], [-4.679, 4.492, 14.389], [-4.404, -0.631, 15.995], [-3.105, 6.466, 15.947], [-3.754, 2.138, 15.947], [-1.486, 4.122, 16.004], [-5.626, -3.205, 15.947], [-6.596, 1.908, 15.994], [-4.678, 4.486, 17.522], [-1.578, 0.901, 17.511], [-3.146, -1.068, 19.075], [-6.856, 3.216, 19.072], [-2.49, 3.244, 19.088], [-5.868, -1.896, 19.052], [-1.856, 6.021, 19.052], [-4.761, 1.279, 19.05], [-1.583, 0.898, 20.677], [-4.682, 4.478, 20.668], [-4.373, -0.662, 22.013], [-3.102, 6.447, 22.214], [-3.787, 2.113, 22.246], [-1.499, 4.099, 22.099], [-5.626, -3.218, 22.218], [-6.615, 1.94, 21.972]]}, "structure_relaxed_in_r2scan": {"lattice_angstrom": [[-1.553, 8.069, 0.0], [-6.212, -5.38, 0.0], [-2.839, -2.25, 38.917]], "species": ["Sc", "Sc", "Sc", "Sn", "Sn", "Sn", "Sc", "Sc", "Sc", "Sc", "N", "N", "N", "N", "N", "N", "N", "Al", "Al", "Al", "Al", "Al", "Al", "Al", "N", "N", "N", "N", "N", "N", "N", "Al", "Al", "Al", "Al", "Al", "Al", "Al", "N", "N", "N", "N", "N", "N", "N", "Al", "Al", "Al", "Al", "Al", "Al", "Al", "N", "N", "N", "N", "N", "N", "N", "Al", "Al", "Al", "Al", "Al", "Al", "Al", "N", "N", "N", "N", "N", "N", "N", "Al", "Al", "Al", "Al", "Al", "Al", "Al", "N", "N", "N", "N", "N", "N", "N", "Al", "Al", "Al", "Al", "Al", "Al", "Al", "N", "N", "N", "N", "N", "N", "N", "Al", "Al", "Al", "Al", "Al", "Al", "Al", "N", "N", "N", "N", "N", "N", "N", "Al", "Al", "Al", "Al", "Al", "Al", "Al", "N", "N", "N", "N", "N", "N", "N", "Al", "Al", "Al", "Al", "Al", "Al", "Sc", "Sn", "Sn", "Sn", "Sc", "Sc", "Sc", "Sc", "Sc", "Sc", "Sn", "Sn", "Sc", "Sn", "Sc", "Sc", "Sc", "Sn", "Sn", "Sn", "Sc", "Sc", "Sc", "Sc", "Sc", "Sc", "Sn", "Sn", "Sc", "Sn", "Sc"], "cartesian_positions_angstrom": [[-1.849, 6.698, -15.034], [-4.966, -2.224, -14.988], [-3.208, 2.497, -14.392], [-5.546, 0.589, -13.63], [-0.674, 1.213, -13.606], [-3.919, 5.137, -13.589], [-3.037, -0.256, -12.486], [-5.799, 3.402, -12.087], [-6.324, -1.913, -11.793], [-1.718, 6.281, -11.736], [-4.726, -2.718, -10.396], [-7.71, 2.582, -10.276], [-3.11, 0.005, -10.336], [-6.303, -0.075, -10.276], [-4.718, 2.758, -10.298], [-1.475, 2.722, -10.236], [-3.035, 5.457, -10.166], [-3.106, 1.852, -9.839], [-4.657, -0.892, -9.713], [-4.625, 4.557, -9.718], [-6.214, -3.688, -9.654], [-6.155, 1.738, -9.622], [-1.586, -0.842, -9.588], [-1.596, 4.447, -9.522], [-3.111, 1.802, -7.842], [-4.66, -0.903, -7.803], [-4.662, 4.508, -7.794], [-6.198, -3.614, -7.762], [-6.197, 1.768, -7.739], [-1.56, -0.865, -7.716], [-1.558, 4.474, -7.668], [-4.642, 2.704, -7.21], [-3.125, 0.032, -7.187], [-4.657, -2.692, -7.184], [-1.561, 2.657, -7.182], [-3.122, 5.394, -7.16], [-6.201, -0.016, -7.149], [-7.747, 2.678, -7.149], [-4.66, -2.687, -5.281], [-6.204, -0.005, -5.259], [-3.116, 0.008, -5.282], [-4.653, 2.697, -5.292], [0.008, -0.005, -5.26], [-1.554, 2.674, -5.276], [-3.113, 5.386, -5.263], [-6.211, -3.588, -4.679], [-1.556, 4.477, -4.688], [-4.656, -0.898, -4.674], [-6.201, 1.792, -4.68], [-1.558, -0.891, -4.681], [-3.11, 1.796, -4.679], [-4.661, 4.484, -4.681], [-6.212, -3.586, -2.781], [-1.553, 4.483, -2.781], [-4.659, -0.897, -2.781], [-6.212, 1.793, -2.781], [-1.553, -0.897, -2.781], [-3.106, 1.793, -2.781], [-4.659, 4.483, -2.781], [-4.659, -2.69, -2.193], [-6.212, 0.0, -2.193], [-3.106, 0.0, -2.193], [-4.659, 2.69, -2.193], [0.0, 0.0, -2.193], [-1.553, 2.69, -2.193], [-3.106, 5.38, -2.193], [-4.659, -2.69, -0.294], [-6.212, 0.0, -0.294], [-3.106, 0.0, -0.294], [-4.659, 2.69, -0.294], [0.0, 0.0, -0.294], [-1.553, 2.69, -0.294], [-3.106, 5.38, -0.294], [-6.212, -3.586, 0.294], [-1.553, 4.483, 0.294], [-4.659, -0.897, 0.294], [-6.212, 1.793, 0.294], [-1.553, -0.897, 0.294], [-3.106, 1.793, 0.294], [-4.659, 4.483, 0.294], [-6.212, -3.586, 2.193], [-1.553, 4.483, 2.193], [-4.659, -0.897, 2.193], [-6.212, 1.793, 2.193], [-1.553, -0.897, 2.193], [-3.106, 1.793, 2.193], [-4.659, 4.483, 2.193], [-4.659, -2.69, 2.781], [-6.212, 0.0, 2.781], [-3.106, 0.0, 2.781], [-4.659, 2.69, 2.781], [0.0, 0.0, 2.781], [-1.553, 2.69, 2.781], [-3.106, 5.38, 2.781], [-4.656, -2.692, 4.679], [-6.212, 0.0, 4.679], [-3.106, 0.004, 4.683], [-4.659, 2.695, 4.679], [-0.004, -0.0, 4.683], [-1.551, 2.688, 4.682], [-3.11, 5.379, 4.679], [-6.206, -3.585, 5.272], [-1.558, 4.484, 5.265], [-4.658, -0.9, 5.264], [-6.21, 1.797, 5.264], [-1.556, -0.902, 5.273], [-3.11, 1.799, 5.272], [-4.659, 4.484, 5.286], [-1.559, 4.48, 7.159], [-6.215, 1.8, 7.158], [-4.654, -0.898, 7.158], [-1.563, -0.907, 7.176], [-3.113, 1.807, 7.174], [-6.2, -3.587, 7.174], [-4.659, 4.484, 7.195], [-1.559, 8.062, 7.743], [-3.114, 0.01, 7.742], [-1.544, 2.692, 7.743], [-6.213, 0.001, 7.727], [-4.649, -2.678, 7.794], [-4.677, 2.694, 7.794], [-3.102, 5.366, 7.798], [-0.027, -0.009, 9.649], [-3.108, 0.031, 9.65], [-1.532, 2.676, 9.649], [-6.211, 0.001, 9.598], [-4.699, -2.626, 9.698], [-4.698, 2.625, 9.699], [-3.031, 5.384, 9.707], [-6.197, -3.602, 10.213], [-3.101, 1.822, 10.21], [-1.581, -0.897, 10.209], [-4.679, -0.829, 10.3], [-6.266, 1.743, 10.306], [-1.482, 4.465, 10.308], [-4.662, 4.483, 10.714], [-6.842, 3.302, 12.794], [-3.068, -1.116, 12.783], [-2.566, 3.201, 12.791], [-1.814, 5.989, 13.149], [-4.807, 1.255, 13.155], [-5.858, -1.858, 13.156], [-1.572, 0.899, 14.32], [-4.674, 4.486, 14.395], [-4.388, -0.638, 16.031], [-3.095, 6.456, 15.96], [-3.756, 2.134, 15.962], [-1.489, 4.113, 16.023], [-5.617, -3.204, 15.957], [-6.593, 1.913, 16.014], [-4.676, 4.483, 17.509], [-1.57, 0.901, 17.5], [-3.14, -1.069, 19.082], [-6.85, 3.218, 19.079], [-2.485, 3.24, 19.085], [-5.861, -1.894, 19.038], [-1.85, 6.018, 19.03], [-4.757, 1.272, 19.03], [-1.579, 0.901, 20.666], [-4.668, 4.478, 20.66], [-4.395, -0.66, 21.993], [-3.112, 6.458, 22.227], [-3.777, 2.114, 22.235], [-1.486, 4.116, 22.082], [-5.62, -3.231, 22.2], [-6.606, 1.9, 21.944]]}}], "notes_on_the_results": {"notes": ["the search could add or remove atoms at the chemical potentials given, as if from a reservoir, and the interface energy includes what that gained; had the two crystals been their only source, with pure elements left over, the same cells would give 1.64 J/m², or less if those elements reacted in turn"]}, "run_times": ["structure search with the learned potential PET-MAD (166 atoms): 703 s on 16 vCPUs (AMD EPYC).", "r²SCAN relaxation in our DFT code (166 atoms): 130 s on 16 vCPUs (AMD EPYC).", "r²SCAN single point in our DFT code (166 atoms): 662 s on 16 vCPUs (AMD EPYC)."]}